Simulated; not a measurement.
{"property": "core-level binding energies and their shifts (XPS)", "surface": "hydroxylated α-Al₂O₃(0001), with 5.1 terminal OH and 5.1 bridging OH per nm²", "species": "Hacac (acetylacetone (enol)), adsorbed whole. 1 of its O is bonded to 1 Al of the surface. It donates 1 hydrogen bond and accepts 1 hydrogen bond. Within the slab 1 O–H bond opened and 1 O–H bond formed.", "structure_from": "r²SCAN+rVV10 in our DFT code relaxed it, after a search with a learned potential. It's the lowest structure found in which the adsorbate stays whole, and its reactions, which may lead lower, weren't searched for. In that functional it lies at -1.53 eV from the clean slab and the free adsorbate.", "series": ["Core levels after adsorption of Hacac on α-Al₂O₃(0001), changing how the surface is ended"], "slab": "The slab was cut from the bulk crystal, with 4 Al–O₃–Al layers, of which the lowest is held. Water was split on it, at places that were sought with the learned potential PET-MAD and ranked in r²SCAN+rVV10. Its back has the same ending, which is held too. Here its cell has 36 H, 100 O, 56 Al and 5 C in all, on 1.37 nm², which makes 0.73 of the added species per nm².", "definition": "A binding energy is the energy that takes one electron out of that atom's core shell, with the other electrons relaxed and the nuclei held, as in the main line of an X-ray photoelectron spectrum (XPS). It counts from the clean face's vacuum level, with the substrate's own lines held where they are on the clean face, as spectra are aligned in practice. A measured spectrum counts from the sample's Fermi level, and so lies several eV lower, so it's the distances between the lines here, the substrate's included, that compare with one. A shift is this line less the other, so that a positive one is a higher binding energy. Its initial-state part is the change in the depth of the shell's Kohn–Sham level without a hole, and its final-state part is the rest, which is negative where the hole is better screened. Satellites, multiplets and vibrations are left out.", "method": "Plane-wave PAW DFT in VASP 6.6.1, in r²SCAN, HSE06 and PBEsol, all on that one structure, with a cutoff of 450 eV, real-space projectors, Gaussian smearing of 0.05 eV, the Γ point, and the Coulomb kernel cut off across the vacuum. The PAW files are H, O, Al_GW and C. Each energy is the difference of two self-consistent total energies, with and without the hole (ΔSCF). The hole is spherical and has no spin, and the rest of the core is frozen. The runs have no spin. The electron leaves the slab. Our own classical correction turns the thin slab, with a hole in every cell, into a thick solid with one hole. It treats the hole as a charge in a layered dielectric (after Komsa and Pasquarello, Phys. Rev. Lett. 110, 095505, 2013), whose permittivity is the slab's own answer to a field in r²SCAN. With a hole the bands' fillings are held, with few or no empty bands, so VASP's warnings of too few bands and of their order are expected. The energy is minimised until a step gains under 3 meV, or for at most 16 steps (twice, if those still gain over 30), in PBEsol from the ground state's orbitals, and then in each other functional from the last one's. That aims at the state which grows out of the ground state, though where the hole pulls an empty level down, electrons can drift into it. Charges are Bader's, from critic2, and count the hole's own. They're only a rough guide to a shift, since a hole makes its atom's basin swell, and the border between two atoms of one element moves easily. So a species' gain of Bader electrons overstates what the hole draws from the slab, most of all where its atom is bonded to the surface. A bond here is a distance within about 0.4 Å of the sum of two covalent radii.", "scale": "The calculation gives only differences, so each functional is made to match one measured line of each element, which no shift depends on: O 1s at 539.9 eV in H2O gas (as given by Ozaki et al., 2016); C 1s at 290.84 eV in CH4 gas (as given by Wang and Chong, 2025); Al 2p3/2 at 72.7 eV from the Fermi level in aluminium (as given by Preobrajenski et al., 2021), with HSE06 made to match r²SCAN on AlCl3 gas instead. ", "known_errors": "Our lab check was on OH, water and small molecules on oxides, half of them on TiO₂. r²SCAN missed 14 measured shifts between two lines of one element in one sample by 0.30 eV on average, or 11% of their mean size (HSE06 by 0.31 eV and PBEsol by 0.29 eV), and by 1.1 at most, and had the right sign in 14 of the 14 of 0.2 eV or more. It missed 4 distances between lines of unlike elements by 0.34 eV on average, or 0.16% (HSE06 by 0.26 eV and PBEsol by 0.53 eV), and by 0.5 at most. That met our own marks. The scale of Al is set in a metallic crystal, and carries over to other materials less well. On such scales r²SCAN's binding energies of gases were off from measurements by -0.1 to +0.1 eV for Sn, -1.2 to -0.3 eV for Ti, -1.1 to -0.3 eV for Cr, +0.3 to +0.4 eV for Fe and +0.2 to +0.9 eV for Co (at most 0.3%), and no other element was tested. A distance between such a line and another element's has that error too, and shifts between like compounds should be surer. On the molecules by which we chose the PAW files, r²SCAN's shifts differed on average from those of all-electron PySCF, whose whole core relaxes, by 0.03 eV for O (2%; 8 molecules; 0.05 eV in the final-state part alone), 0.05 eV for C (1%; 10 molecules; 0.03 eV in the final-state part alone) and 0.15 eV for Al (6%; 6 molecules; 0.09 eV in the final-state part alone). In tests on a few insulators and semiconductors, a line moved by 0.03 eV on average and 0.16 at most with the holes twice as far apart, at the same coverage (21 holes, in PBEsol); by 0.03 eV on average and 0.10 at most with a thicker slab (9 holes, in PBEsol); by 0.01 eV on average and 0.08 at most with a finer k-mesh (15 holes, in PBEsol); by 0.03 eV on average and 0.13 at most with a cutoff of 600 eV and exact projectors (9 holes, in r²SCAN). Between our thin slabs of one compound, the distance of the substrate's own lines from each other varies by up to about 0.4 eV (0.7 in SrTiO₃). No shift of a surface species from a free molecule was checked against measurements, and such a one also has the error of the face's vacuum level. The lines are for this coverage, and include the field of the species in the other cells. In three PBEsol tests outside metals, a quarter of the coverage moved a line by 0.14 to 0.37 eV, or 14 to 27% of the species' change to the vacuum level. A line also depends on its structure: bonds 0.02 Å shorter moved one molecule's Hf 4f by 0.22 eV.", "substrate": {"about": "Its own lines are of a hole on one atom near the clean slab's middle, which is only 6 Å under its outermost atoms, moved by their initial-state shifts to the mean of that element's atoms there.", "binding_energy_eV": {"Al 2p3/2": {"r²SCAN": 79.81, "HSE06": 79.76, "PBEsol": 79.46}, "O 1s": {"r²SCAN": 536.52, "HSE06": 536.49, "PBEsol": 536.51}}, "electronic_permittivity_in_the_slab's_middle_in_r²SCAN": 3.1, "change_of_the_vacuum_level_from_the_clean_face's_in_r²SCAN_eV": -1.5}, "lines": [{"line": "O 1s", "atom": "O1", "which_is": "O in Hacac, bonded to C, and to Al of the surface", "atoms_like_it_with_itself": 1, "bond_lengths_ang": {"C": [1.26], "surface Al": [1.85]}, "height_over_the_clean_face's_outermost_heavy_atom_ang": 0.0, "binding_energy_eV": {"r²SCAN": 538.49, "HSE06": 538.48, "PBEsol": 538.43}, "shifts": [{"from": "the substrate's own line", "eV": {"r²SCAN": 1.97, "HSE06": 1.99, "PBEsol": 1.92}, "initial-state_part_in_r²SCAN_eV": 1.9, "final-state_part_in_r²SCAN_eV": 0.07}, {"from": "free Hacac's O bonded to C", "eV": {"r²SCAN": 1.28, "HSE06": 1.29, "PBEsol": 1.1}, "initial-state_part_in_r²SCAN_eV": 2.17, "final-state_part_in_r²SCAN_eV": -0.89}], "in_r²SCAN": {"bader_charge_without_and_with_the_hole_e": [-1.33, -0.78], "species'_gain_of_bader_electrons_with_the_hole": 0.13, "correction_for_the_hole's_images_already_included_eV": 2.72}}, {"line": "C 1s", "atom": "C2", "which_is": "C in Hacac, bonded to O and 2 C", "atoms_like_it_with_itself": 2, "bond_lengths_ang": {"O": [1.31], "C": [1.38, 1.49]}, "height_over_the_clean_face's_outermost_heavy_atom_ang": 1.6, "rerun": "So r²SCAN and HSE06 were run again from r²SCAN's own ground state, which stops sooner, with less of that transfer, and those are the values here. Where a transfer is real, the first value may be the better one. PBEsol's correction for the images takes the new dipole too. At first r²SCAN gave 293.32 eV.", "doubt": "Its energy was slow to settle, probably as electrons drifted into a level that the hole pulls down. So every functional's value may include some or all of that transfer, and a measured line may be split, or lie higher. ", "binding_energy_eV": {"r²SCAN": 293.72, "HSE06": 293.94, "PBEsol": 293.52}, "shifts": [{"from": "free Hacac's C bonded to O and 2 C (the mean of 2 such atoms, at 292.87 eV in r²SCAN)", "eV": {"r²SCAN": 0.85, "HSE06": 0.9, "PBEsol": 0.67}, "initial-state_part_in_r²SCAN_eV": 1.99, "final-state_part_in_r²SCAN_eV": -1.14}], "in_r²SCAN": {"bader_charge_without_and_with_the_hole_e": [0.59, -0.43], "species'_gain_of_bader_electrons_with_the_hole": 0.18, "correction_for_the_hole's_images_already_included_eV": 2.79}}, {"line": "O 1s", "atom": "O3", "which_is": "O in Hacac, bonded to H and C", "atoms_like_it_with_itself": 1, "bond_lengths_ang": {"H": [1.05], "C": [1.31]}, "hydrogen_bonds": ["accepted from O, 2.04 Å from the H", "donated to O, 1.44 Å from the H"], "height_over_the_clean_face's_outermost_heavy_atom_ang": 0.6, "binding_energy_eV": {"r²SCAN": 539.47, "HSE06": 539.47, "PBEsol": 539.36}, "shifts": [{"from": "the substrate's own line", "eV": {"r²SCAN": 2.95, "HSE06": 2.98, "PBEsol": 2.85}, "initial-state_part_in_r²SCAN_eV": 2.69, "final-state_part_in_r²SCAN_eV": 0.26}, {"from": "free Hacac's O bonded to H and C", "eV": {"r²SCAN": 0.78, "HSE06": 0.81, "PBEsol": 0.64}, "initial-state_part_in_r²SCAN_eV": 1.89, "final-state_part_in_r²SCAN_eV": -1.11}], "in_r²SCAN": {"bader_charge_without_and_with_the_hole_e": [-1.26, -0.76], "species'_gain_of_bader_electrons_with_the_hole": 0.15, "correction_for_the_hole's_images_already_included_eV": 2.74}}, {"line": "C 1s", "atom": "C4", "which_is": "C in Hacac, bonded to 3 H and C", "atoms_like_it_with_itself": 1, "bond_lengths_ang": {"H": [1.09, 1.09, 1.1], "C": [1.49]}, "height_over_the_clean_face's_outermost_heavy_atom_ang": 1.8, "binding_energy_eV": {"r²SCAN": 291.34, "HSE06": 291.45, "PBEsol": 291.21}, "shifts": [{"from": "free Hacac's C bonded to 3 H and C (the one at 290.88 eV in r²SCAN, 1.50 Å from its heavy neighbour)", "eV": {"r²SCAN": 0.46, "HSE06": 0.51, "PBEsol": 0.33}, "initial-state_part_in_r²SCAN_eV": 1.35, "final-state_part_in_r²SCAN_eV": -0.89}], "in_r²SCAN": {"bader_charge_without_and_with_the_hole_e": [-0.02, -1.14], "species'_gain_of_bader_electrons_with_the_hole": 0.1, "correction_for_the_hole's_images_already_included_eV": 2.86}}, {"line": "C 1s", "atom": "C5", "which_is": "C in Hacac, bonded to 3 H and C", "atoms_like_it_with_itself": 1, "bond_lengths_ang": {"H": [1.09, 1.09, 1.09], "C": [1.49]}, "height_over_the_clean_face's_outermost_heavy_atom_ang": 2.4, "binding_energy_eV": {"r²SCAN": 291.92, "HSE06": 292.0, "PBEsol": 291.77}, "shifts": [{"from": "free Hacac's C bonded to 3 H and C (the one at 291.21 eV in r²SCAN, 1.49 Å from its heavy neighbour)", "eV": {"r²SCAN": 0.71, "HSE06": 0.76, "PBEsol": 0.57}, "initial-state_part_in_r²SCAN_eV": 1.53, "final-state_part_in_r²SCAN_eV": -0.82}], "in_r²SCAN": {"bader_charge_without_and_with_the_hole_e": [0.0, -1.11], "species'_gain_of_bader_electrons_with_the_hole": 0.09, "correction_for_the_hole's_images_already_included_eV": 2.92}}, {"line": "C 1s", "atom": "C6", "which_is": "C in Hacac, bonded to H and 2 C", "atoms_like_it_with_itself": 1, "bond_lengths_ang": {"H": [1.08], "C": [1.38, 1.41]}, "height_over_the_clean_face's_outermost_heavy_atom_ang": 1.9, "binding_energy_eV": {"r²SCAN": 290.91, "HSE06": 290.98, "PBEsol": 290.87}, "shifts": [{"from": "free Hacac's C bonded to H and 2 C", "eV": {"r²SCAN": 0.77, "HSE06": 0.82, "PBEsol": 0.63}, "initial-state_part_in_r²SCAN_eV": 1.67, "final-state_part_in_r²SCAN_eV": -0.9}], "in_r²SCAN": {"bader_charge_without_and_with_the_hole_e": [0.11, -1.23], "species'_gain_of_bader_electrons_with_the_hole": 0.12, "correction_for_the_hole's_images_already_included_eV": 2.84}}, {"line": "Al 2p3/2", "atom": "Al7", "which_is": "surface Al bonded to 4 O, and to O of the species", "atoms_like_it_with_itself": 1, "bond_lengths_ang": {"O": [1.76, 1.76, 1.93, 1.97], "species O": [1.85]}, "height_over_the_clean_face's_outermost_heavy_atom_ang": -1.5, "binding_energy_eV": {"r²SCAN": 80.26, "HSE06": 80.27, "PBEsol": 79.95}, "shifts": [{"from": "the substrate's own line", "eV": {"r²SCAN": 0.45, "HSE06": 0.51, "PBEsol": 0.5}, "initial-state_part_in_r²SCAN_eV": 0.15, "final-state_part_in_r²SCAN_eV": 0.3}], "in_r²SCAN": {"bader_charge_without_and_with_the_hole_e": [2.51, 3.0], "correction_for_the_hole's_images_already_included_eV": 2.5}}, {"line": "O 1s", "atom": "O8", "which_is": "surface O bonded to 3 Al", "atoms_like_it_with_itself": 1, "bond_lengths_ang": {"Al": [1.77, 1.82, 1.91]}, "hydrogen_bonds": ["accepted from O, 1.60 Å from the H"], "height_over_the_clean_face's_outermost_heavy_atom_ang": -2.4, "binding_energy_eV": {"r²SCAN": 536.35, "HSE06": 536.32, "PBEsol": 536.37}, "shifts": [{"from": "the substrate's own line", "eV": {"r²SCAN": -0.17, "HSE06": -0.17, "PBEsol": -0.14}, "initial-state_part_in_r²SCAN_eV": -0.35, "final-state_part_in_r²SCAN_eV": 0.18}], "in_r²SCAN": {"bader_charge_without_and_with_the_hole_e": [-1.63, -0.94], "correction_for_the_hole's_images_already_included_eV": 2.42}}, {"line": "O 1s", "atom": "O9", "which_is": "surface O bonded to 2 H and Al", "atoms_like_it_with_itself": 1, "bond_lengths_ang": {"H": [0.97, 1.01], "Al": [1.93]}, "hydrogen_bonds": ["donated to O, 1.60 Å from the H", "donated to O, 2.04 Å from the H"], "height_over_the_clean_face's_outermost_heavy_atom_ang": -0.3, "binding_energy_eV": {"r²SCAN": 539.23, "HSE06": 539.25, "PBEsol": 539.05}, "shifts": [{"from": "the substrate's own line", "eV": {"r²SCAN": 2.71, "HSE06": 2.76, "PBEsol": 2.54}, "initial-state_part_in_r²SCAN_eV": 1.65, "final-state_part_in_r²SCAN_eV": 1.06}], "in_r²SCAN": {"bader_charge_without_and_with_the_hole_e": [-1.36, -0.89], "correction_for_the_hole's_images_already_included_eV": 2.59}}], "agreement_of_the_functionals": {"shifts_whose_sign_they_agree_on": 11, "shifts_whose_sign_they_disagree_on": 0, "their_mean_span": "0.15 eV, or 13% of the shifts' mean size"}, "clean_face's_top_atoms'_binding_energies_in_r²SCAN_eV": ["O bonded to H and Al, 0.0 Å deep: 537.04", "Al bonded to 4 O, 1.7 Å deep: 79.44", "O bonded to H and 3 Al, 2.2 Å deep: 539.09", "Al bonded to 6 O, 3.3 Å deep: 79.55", "O bonded to 3 Al, 2.4 Å deep: 536.26"], "structure": {"about": "In Å, with z along the outward normal. The atoms with lines are numbered, and the rest of the species and the slab's nearest atoms follow.", "cell_ang": [[12.576, 0.0, 0.0], [-6.288, 10.891, 0.0], [0.0, 0.0, 25.0]], "atoms": ["O1 0.00 0.00 0.00", "C2 2.12 -1.35 1.59", "O3 2.67 -0.72 0.59", "C4 -1.51 -0.18 1.78", "C5 3.01 -2.24 2.38", "C6 0.80 -1.16 1.91", "Al7 0.74 0.71 -1.55", "O8 2.89 2.66 -2.37", "O9 1.73 1.79 -0.28", "C -0.16 -0.43 1.18", "H -2.25 -0.75 1.21", "H -1.73 0.88 1.68", "H -1.55 -0.47 2.83", "H 0.45 -1.62 2.82", "H 3.84 -1.67 2.81", "H 2.46 -2.74 3.18", "H 3.43 -3.00 1.71", "H 3.70 -0.90 0.46", "H 2.34 1.26 0.24", "H 2.27 2.33 -0.93", "O 5.06 -0.98 -0.02", "O 0.28 2.18 -2.39", "O 2.11 -0.01 -2.38", "Al 4.19 3.70 -1.78", "Al 3.24 1.10 -3.23", "Al 1.43 3.17 -3.48", "O -0.66 -0.42 -2.34", "H -1.22 -0.54 -1.55", "H 5.62 -1.62 0.41", "O -3.04 -2.43 0.00", "H -3.62 1.58 0.54", "H 3.16 -2.10 -1.53", "H -2.70 -3.18 0.49", "H 1.89 -4.70 0.48", "O 1.85 1.61 -4.53", "O 1.21 4.69 -2.38", "O 4.32 2.07 -4.54", "Al 5.15 -0.93 -1.79", "O 1.56 -3.94 0.01", "O 2.59 4.33 -4.55", "O 4.82 0.65 -2.40", "O 3.92 5.32 -2.43"]}, "run_times": ["the ground state of a slab in VASP, in PBEsol and then r²SCAN and then HSE06, with its answer to a field (197 atoms): 1,919 s on 16 vCPUs (AMD EPYC).", "a core hole of a slab in VASP, in PBEsol and then r²SCAN and then HSE06, 9 runs (197 atoms): 1,174 to 3,128 s each on 16 vCPUs (AMD EPYC, Intel Xeon).", "a core hole of a slab in VASP, in r²SCAN and then HSE06 (197 atoms): 2,677 s on 16 vCPUs (AMD EPYC)."]}